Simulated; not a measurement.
{"formula": "KAsSe2", "space_group": "Cc", "property": "relaxed structure and ground state", "method": {"name": "LDA", "program": "dft", "in_general": "The crystal is relaxed with density functional theory in a plane-wave PAW code, using LDA, the local density approximation, with spin. DFT starts from a learned potential's guess (PET-MAD or PET-OMat) where that lies near the starting structure, and from the starting structure too where the guess goes far. A few collinear magnetic orders are tried wherever a moment survives, and the relaxation keeps the starting symmetry unless such an order lowers it. All this is at 0 K, for perfectly ordered crystals, without zero-point energy, spin–orbit coupling, a Hubbard U or long-range dispersion forces.", "caveats": ["Its PAW files were made for PBE, and in tests two programs' LDA formation energies typically differed by 0.01 eV per atom, and by 0.02 in oxides.", "It is sometimes given in P1, a subgroup of this structure's Cc."]}, "values": {"volume_Å3_per_atom": 27.88, "density_g_per_cm3": 4.05, "formation_energy_eV_per_atom": -0.576, "band_gap_eV": 1.28, "least_direct_gap_eV": 1.39, "magnetic_order": "none"}, "structure": {"cell": {"a": 7.524, "b": 10.107, "c": 12.39, "beta": 108.75}, "sites": [["K", "4a", 0, 0.0277, 0], ["K", "4a", 0.0653, 0.2818, 0.7741], ["As", "4a", 0.015, 0.4306, 0.4502], ["As", "4a", 0.0651, 0.3353, 0.1784], ["Se", "4a", 0.305, 0.4894, 0.2057], ["Se", "4a", 0.3552, 0.2282, 0.0154], ["Se", "4a", 0.3346, 0.0507, 0.7454], ["Se", "4a", 0.3666, 0.1362, 0.4785]], "relaxed_in": "LDA", "starting_structure": "a calculated one from the Materials Project", "before_relaxation": {"space_group": "Cc", "cell": {"a": 7.836, "b": 10.796, "c": 12.763, "beta": 107.81}, "sites": [["K", "4a", 0, 0.014, 0], ["K", "4a", 0.0596, 0.2744, 0.7615], ["As", "4a", 0.0119, 0.4261, 0.4442], ["As", "4a", 0.0746, 0.3511, 0.1783], ["Se", "4a", 0.3071, 0.4932, 0.2112], ["Se", "4a", 0.3431, 0.2189, 0.0012], ["Se", "4a", 0.3488, 0.0459, 0.7471], ["Se", "4a", 0.3921, 0.1241, 0.4842]]}}, "measured": ["Measured at an unlisted temperature: a = 7.750 Å, b = 10.576 Å, c = 12.627 Å and β = 107.87° (Sheldrick and Häusler, Zeitschrift für anorganische und allgemeine Chemie 561, 139, 1988; COD 1540955). The relaxed volume is 9.4% smaller. In the measured cell, the relaxed fractional coordinates put every atom within 0.17 Å of its measured place."], "notes_on_the_results": {"notes": ["Relaxed KAsSe₂: space group Cc, 16 atoms in the primitive cell, 27.88 Å³ per atom, 4.05 g/cm³", "Neighbours: K1 has 7 Se at 3.24 to 3.53 Å and 2 As at 3.52 and 3.75 Å [1 more As at 4.14 Å]. K2 has 7 Se at 3.09 to 3.43 Å and 2 As at 3.73 and 3.75 Å [2 more As at 4.01 to 4.05 Å]. As1 has 3 Se (1 at 2.30, 1 at 2.44 and 1 at 2.47 Å) and 1 K at 3.52 Å. As2 has 3 Se (1 at 2.32, 1 at 2.44 and 1 at 2.46 Å) and 2 K at 3.75 Å. Se1 and Se2 have 1 As at 2.30 to 2.32 Å and 4 K at 3.09 to 3.47 Å. Se3 and Se4 have 2 As at 2.44 to 2.47 Å (95 to 96° apart) and 3 K at 3.18 to 3.53 Å. The shortest K–K distance is 3.94 Å.", "Formation energy: −0.576 eV per atom, from bcc K (space group Im-3m), grey As (space group R-3m) and trigonal Se (space group P3_121).", "Magnetism: no moments survive from a start with parallel spins.", "Band gap (LDA): 1.28 eV, indirect, from a point near k = (0, 0.31, 0) to a point near k = (0.04, 1, −0.23). The least direct gap is 1.39 eV, at a point near k = (0.04, 1, −0.23). Here k is in the reciprocal axes of the conventional cell."]}, "run_times": {"this_calculation": ["The learned potential PET-MAD, first guess at the structure, which DFT may not use (16 atoms): 12 s on 4 vCPUs (Intel Xeon).", "LDA single point, 2 runs (16 atoms): 34 s (24 k-points, spin-polarised) and 36 s (96 k-points) on 4 vCPUs (Intel Xeon).", "LDA relaxation (16 atoms, 24 k-points, 10 steps): 51 s on 4 vCPUs (Intel Xeon).", "LDA single point with band energies (16 atoms, 24 k-points, bands at 80 k-points): 16 s on 16 vCPUs (AMD EPYC).", "LDA single point with band energies, 2 runs (16 atoms, 24 k-points): 24 s (bands at 20 k-points) and 40 s (bands at 44 k-points) on 4 vCPUs (AMD EPYC).", "Together these used 17 vCPU-minutes."]}}